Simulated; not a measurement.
{"property": "migration barrier of a dopant or an impurity", "host": "Si2N2O", "host_structure": "orthorhombic", "guest": "Cu", "defect": "interstitial Cu", "charge": 1, "unpaired_electrons": 0, "choice_of_charge": "A rough first look in r²SCAN tried the charges +2, +1 and 0. This one was taken as the lowest of those over part of the gap. It needn't be the stable one at a given Fermi level.", "definition": "The highest point of the lowest path that was found on which the guest can travel without end in at least one direction, counted from the defect's lowest form (a form is a relaxed local minimum), at a fixed charge and spin. As for diffusion in equilibrium, the path needn't pass through that form, though a guest that starts there has to get out of it first. The guest may take a host atom's site while that atom stays beside it (within 3.3 Å for the lowest form, unless the path has a lower one, and about 4.7 Å on the way, or 0.3 Å more in the larger cell). It leaves out the energy to form the defect, and any trapping at others.", "method": "Plane-wave PAW DFT in our DFT code, on the host's r²SCAN lattice, with the supercell fixed and all atoms free. Forms were relaxed from many starts and joined by climbing-image elastic bands, in r²SCAN at 420 eV, in 80 sites with one mean-value k-point. The search then went on from its low forms and hops in 240 sites with the Γ point. In all it took 84 relaxations and 29 bands in r²SCAN. r²SCAN's barrier is from single points on the deciding structures, at 520 eV with one mean-value k-point. HSE06's adds to each of those the change from r²SCAN to HSE06 in the 80-site cell, where both relaxed the forms and the bands. HSE06 had no search of its own. The barrier has no spin polarisation. Single points at 420 eV, with the searches' k-points, then tested the lowest form and the highest saddle against r²SCAN's triplet and, if that lay under 2.5 eV above, against a start with opposite spins. Warnings about magnetism can come from those. A charged cell has a uniform background, and no correction, which would nearly cancel in a barrier. There is no zero-point, thermal, spin–orbit or added dispersion term.", "known_errors": "Against measured barriers of interstitials, r²SCAN missed 13 in covalent semiconductors, mostly silicon, by 0.11 eV on average (at worst 0.75 too low); 5 of H, Li and He in TiO₂, SnO₂ and In₂O₃ by 0.42 eV on average (at worst 1.15 too low); and 10 loosely measured ones, most in nitrides, by 0.43 eV on average (at worst 1.15 too low). HSE06 did about as well. None was of a halogen or in HfO₂, ZrO₂ or Al₂O₃, and a measured barrier can include trapping or be along a harder direction. The search can miss a lower form or path. A second one, with other random starts and twice the effort, moved 3 of 97 barriers by over 0.1 eV. VASP, on the same structures, came within 0.02 eV of 18 r²SCAN barriers of closed-shell defects in hosts with a gap, on average, and 0.11 at worst.", "migration_barrier_eV": {"r2SCAN": 0.24, "HSE06": 0.25}, "r2SCAN_barrier_is_for_travel": "along [0 0 1]", "directions": {"about": "These are r²SCAN's as relaxed, and those by extent count from form A. Directions and planes are in the conventional cell, and stand for their equivalents, which together may span more dimensions than one path does. All but the lowest had a lighter search, and so are upper bounds.", "r2SCAN_barriers_by_extent_of_travel_eV": {"along [0 0 1]": 0.24}}, "path": {"about": "Structures and energies here are r²SCAN's as relaxed, before the final single points, and energies count from form A. A letter stands for all of a form's copies by symmetry, and a hop may be taken either way. Up to five of the lowest forms are listed, with those on the path. Other atoms than those named may lie well off their sites.", "forms": {"A": {"r2SCAN_energy_eV": 0.0, "is": "Cu between the sites. Nearest to the guest are 2 N at 2.23 Å, 2 O at 2.28 to 2.34 Å and 1 O at 2.70 Å."}, "B": {"r2SCAN_energy_eV": 0.17, "is": "Cu between the sites. Nearest to the guest are 2 O at 1.93 to 1.94 Å."}}, "hops": [{"hop": 1, "between": ["A", "A"], "largest_moves": "Cu by 3.0 Å", "r2SCAN_energies_along_it_eV": [0.0, 0.13, 0.24, 0.19, 0.17, 0.11, 0.0], "is_the_highest": true}], "a_sequence_of_hops_that_repeats": [1], "at_the_highest_saddle": "Nearest to the guest are 2 O at 1.98 to 2.05 Å."}, "r2SCAN_as_relaxed_by_sites_in_the_supercell_eV": {"80": 0.24, "240": 0.24, "80, for the larger cell's form and saddle": 0.24}, "structures": {"about": "The cells are the host's r²SCAN ones. The atoms are those within 4.5 Å of the guest, in Å from it, as r²SCAN relaxed them. The saddle needn't lie beside the lowest form.", "space_group": "Cmc2_1 (36)", "conventional_cell_ang": [[8.884, 0.0, 0.0], [0.0, 5.501, 0.0], [0.0, 0.0, 4.856]], "supercell_ang": [[8.884, 11.003, 0.0], [8.884, -11.003, 0.0], [8.884, 0.0, -14.568]], "lowest_form": ["Cu 0.00 0.00 0.00", "N -1.82 -1.14 -0.60", "N 1.82 -1.14 -0.60", "O 0.00 2.28 -0.08", "O 0.00 -0.70 2.24", "O 0.00 -0.72 -2.61", "Si -2.89 0.05 0.14", "Si 2.89 0.05 0.14", "Si -1.57 -1.05 -2.33", "Si 1.57 -1.05 -2.33", "N -2.52 1.55 -0.63", "N 2.52 1.55 -0.63", "N -2.51 0.19 1.80", "N 2.51 0.19 1.80", "O 0.00 -3.09 -0.12", "Si -1.56 -2.74 0.13", "Si 1.56 -2.74 0.13", "Si -1.58 -1.06 2.56", "Si 1.58 -1.06 2.56", "Si -1.58 2.78 0.14", "Si 1.58 2.78 0.14", "N -1.94 -2.57 1.80", "N 1.94 -2.57 1.80", "N -1.94 2.93 1.81", "N 1.94 2.93 1.81", "N -2.52 0.18 -3.05", "N 2.52 0.18 -3.05", "Si -2.89 1.70 -2.31", "Si 2.89 1.70 -2.31", "Si -2.88 1.70 2.57", "Si 2.88 1.70 2.57", "N -1.95 -2.57 -3.05", "N 1.95 -2.57 -3.05", "O -4.44 -0.33 -0.14", "O 4.44 -0.33 -0.14"], "highest_saddle": ["Cu 0.00 0.00 0.00", "O 0.00 1.84 0.73", "O 0.00 -1.26 -1.62", "N 1.93 -1.74 0.23", "N -1.93 -1.74 0.23", "N 2.48 0.99 0.21", "N -2.48 0.99 0.21", "Si 1.62 -1.63 -1.47", "Si -1.62 -1.63 -1.47", "Si 1.61 2.26 0.99", "Si -1.61 2.26 0.99", "Si 2.89 -0.52 0.99", "Si -2.90 -0.52 0.99", "N 2.50 -0.37 -2.22", "N -2.50 -0.37 -2.22", "O 0.00 -1.27 3.12", "Si 2.88 1.14 -1.47", "Si -2.88 1.14 -1.47", "O 0.00 -3.58 0.71", "N 2.50 -0.37 2.65", "N -2.50 -0.37 2.65", "Si 1.57 -3.28 0.98", "Si -1.57 -3.28 0.98", "N 1.93 2.37 -2.21", "N -1.93 2.37 -2.21", "N 1.95 2.38 2.65", "N -1.95 2.38 2.65", "Si 1.57 -1.61 3.41", "Si -1.57 -1.61 3.41", "N 1.93 3.75 0.22", "N -1.93 3.75 0.22", "N 1.94 -3.13 -2.22", "N -1.94 -3.13 -2.22", "Si 1.57 3.90 -1.46", "Si -1.57 3.90 -1.46"]}, "warnings_in_any_run_including_those_set_aside": {"cutoff_below_recommended": "The cutoff of 420 eV is below the recommended 500 eV.", "neb_end_point": "The first end point is at least 0.151 eV higher than another geometry on the same side of the energy maximum, so the barrier from this end point is underestimated."}, "run_times": ["a first look at one charge, with several r²SCAN relaxations side by side, in our DFT code (81 atoms): 181 s on 16 vCPUs (AMD EPYC).", "a stretch of the search, which is many r²SCAN relaxations and elastic bands, in our DFT code, 2 runs (81 to 241 atoms): 1,467 to 1,801 s each on 16 vCPUs (AMD EPYC).", "r²SCAN single point, in our DFT code, 2 runs (81 atoms): 15 to 20 s each on 16 vCPUs (AMD EPYC).", "r²SCAN single point, at the higher cutoff and on the finer mesh, in our DFT code, 3 runs (241 atoms): 44 to 52 s each on 16 vCPUs (AMD EPYC).", "relaxations in r²SCAN and then in HSE06, in our DFT code, 2 runs (81 atoms): 53 to 71 s each on 16 vCPUs (AMD EPYC).", "elastic bands in r²SCAN and then in HSE06, with their ends' relaxations, in our DFT code (81 atoms): 347 s on 16 vCPUs (AMD EPYC).", "HSE06 single point, in our DFT code (81 atoms): 42 s on 16 vCPUs (AMD EPYC).", "r²SCAN single points that test a closed shell against spin-polarised states, in our DFT code, 3 runs (81 to 241 atoms): 42 to 147 s each on 16 vCPUs (AMD EPYC)."]}